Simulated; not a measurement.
{"formula": "CoN", "space_group": "F-43m", "property": "magnetocrystalline anisotropy and orbital moments", "method": {"name": "r²SCAN with spin–orbit coupling, in the projected form, by second variation, summed by tetrahedra", "program": "dft", "known_error": "On 20 ferromagnetic metals in our tests, given their measured structures and orders, it had the measured easy direction for 16 and the anisotropy constant within a factor of two for 10, but another order can reverse its sign. r²SCAN has no unique form for spins that can tilt. On 60 random magnets with small cells, in the DFT code but with smearing, older PAW data and coarser k-meshes, the spin–orbit part in its multicollinear form, which we trust less, differed from the projected form's by a median of 21%, and had the other sign for 6. In the projected form, second variation came within 10% of self-consistent runs for 56 of the 58 of those that had both."}, "notes": ["The anisotropy is for 0 K, and includes the dipolar energy. We haven't tested the orbital moments against measurements.", "The remaining notes are on the crystal's structure and ground state.", "r²SCAN can give a metal moments that are too large, or that the real one lacks, and can choose the wrong order.", "r²SCAN puts the magnetic metals Cr, Fe and Co too low in energy beside many of their compounds, so this crystal's energy above the hull may be too high."], "caution": "The crystal's structure or ground state is in some doubt; see the notes after the results.", "structure": {"cell": {"a": 4.252}, "sites": [["Co", "4a", 0, 0, 0], ["N", "4c", 0.25, 0.25, 0.25]], "relaxed_in": "r²SCAN", "starting_structure": "a calculated one from the Materials Project"}, "values": {"anisotropy_constant_MJ_per_m3": -0.24, "anisotropy_energy_meV_per_magnetic_atom": -0.029, "easy_plane_at_right_angles_to": "c", "direction_is_clear_of_the_k_point_error": true, "orbital_moments_μB": {"spins along c": {"Co": 0.041}, "spins along a": {"Co": 0.033}}}, "ground_state": {"method": "r²SCAN", "program": "dft", "energy_above_hull_meV_per_atom": 119, "magnetic_order": "antiferromagnetic"}, "notes_on_the_results": {"notes": ["In the calculated order, spins are opposed in 2/3 of the Co–Co pairs at 3.01 Å and in none at 4.25 Å. The real crystal's pattern can be another.", "Spin–orbit coupling is added to the collinear state by second variation. In r²SCAN the spin moments within atomic spheres are Co ±1.14 μB.", "The spins lie in the plane at right angles to c. Along c they cost 0.0286 meV per magnetic atom more, so K = −0.239 MJ/m³, to within about 0.044 from the k-points and how they are summed. The order has less symmetry than the crystal, and this is for the domain whose spins are reversed by the shortest step along [011] and kept by that along [110].", "In meV per magnetic atom, the energy along a less that along c is made of −0.0201 from spin–orbit coupling in second variation with smearing, +0.0071 from removing the smearing and −0.0157 from the dipolar fields between the atoms (without a sample's shape). Half the change in each element's spin–orbit energy is Co −0.0159, N +0.0001. That splits what two elements cause together equally between them, and would add up to the first part if second order were exact.", "Orbital moments are means over a site's atoms, projected on orthogonalised (Löwdin) atomic orbitals, in second variation, and positive where parallel to the atom's spin.", "The dipolar part is summed over the spin density of the run without spin–orbit coupling. It leaves out each atom's field on itself, taking an atom to be all the points that lie nearest to it. With touching spheres as the atoms, it would be −0.0155 meV per magnetic atom, in place of −0.0157.", "In its projected form, r²SCAN sees the spin density only along the direction that is being tested, so a tilt of the spins away from that direction has no exchange field.", "The finest k-mesh has 27,000 points. The directions' energies are summed on it by tetrahedra, which have no smearing but converge more slowly with the k-mesh. The density, the spin and orbital moments and the elements' shares have a Gaussian smearing of 0.1 eV. The PAW data and the cutoff, of 561 eV, are the defaults of the DFT code.", "The remaining notes are on the crystal's structure and ground state.", "In its magnetic order, a distortion strains the crystal by up to 1.9%, which is averaged out in the structure that is given."]}, "run_times": {"this_property": ["r²SCAN single point (4 atoms, 1,000 k-points, spin-polarised): 6 s on 4 vCPUs (Intel Xeon).", "NumPy and SciPy, dipolar sum over the spin density: 1 s on 4 vCPUs (Intel Xeon).", "r²SCAN single point with force-theorem magnetic anisotropy, continued from the converged state, 2 runs (4 atoms, 1,000 k-points, spin-polarised): 83 s (8,000-point k-mesh for the non-self-consistent bands) and 2.9 min (27,000-point k-mesh for the non-self-consistent bands) on 4 vCPUs (Intel Xeon).", "Together these used 18 vCPU-minutes."]}}